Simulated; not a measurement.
{"film": "amorphous Zr₂Al₂O₇", "guest": "Cs", "method": "Plane-wave PAW DFT in our DFT code, at Γ, in fixed periodic cells with one added atom of the guest. Many starts were proposed by a learned potential, and r²SCAN found every structure here, with a cutoff of 330 eV, coarse grids and a held total spin. Energies are single points at those structures, with a free spin and the program's search for lower electronic states, in r²SCAN, r²SCAN+rVV10 and PBEsol at 570 eV, and in HSE06 and DD-PBE0 at 510 eV. (The cutoffs are smooth, and the program's warnings quote their upper ends, 10% higher.) Another method may prefer another site, spin or path than r²SCAN's. DD-PBE0 is PBE0 with 1/ε∞ of exact exchange, here 0.26. A full shell with a wide gap was tested for a magnetic state only in r²SCAN. There is no spin–orbit coupling, and no thermal or zero-point term. A cell's highest filled and lowest empty Kohn–Sham levels are given where they lie at the guest, shifted for its images, which can put them outside the gap.", "cells": "The film is modelled by 6 periodic cells, with no surface, which were chosen from 8 for a low energy and a wide gap. First the learned potential PET-MAD-S 1.6 quenched them from the melt at a median rate of about 60 K/ps, with springs to keep hot anions from pairing. r²SCAN, in an earlier build of our DFT code, then aged each by keeping whichever of over 100 local disturbances lowered it, and r²SCAN+rVV10 relaxed it to zero stress. This record uses 2 of them.", "check_against_measurements": "We found no measured energy of solution or charge level to check these against. Ten ions' bonds in silica, two silicate glasses and As₂Se₃ were a mean of 3.7% from those in X-ray absorption, and mostly too long, which missed our mark of 3%. The measured ions have compensating charges nearby, which these lack, and six are in a glass of another composition.", "known_errors": "Cells scatter by a median 0.14 eV, and in 10 trials another seed's first search moved the stablest energy by a mean of 0.15 eV (each about 6% of a typical one), and at worst by 0.65 eV. In cells four times as large, 9 energies at charge +1 moved by a mean of 0.02 eV (about 1%), 16 at +2 by 0.10 eV (2%), and 10 at higher charges by 0.25 eV (5%), and at worst by 0.53 eV. About a tenth of charged sites have a potential that is centred away from the guest, and can be further off. VASP's r²SCAN, at the same structures, differed from 21 energies of solution by a mean of 0.04 eV (1.5%). A search twice as hard found a site over 0.1 eV lower for 16 of 81 charges, and ended that much higher for 3. Real films have rarer and deeper sites, and other defects, than a few small cells do, and their density may differ.", "film_alone": {"atoms_in_a_cell": {"Al": 20, "O": 70, "Zr": 20}, "density_g_per_cm3": 4.74, "r²SCAN_permittivity_at_Γ_as_a_median_of_three_cells": {"static": 15.85, "optical": 3.91}, "gap_at_Γ_eV": {"r²SCAN": 4.27, "r²SCAN+rVV10": 4.26, "PBEsol": 3.74, "HSE06": 5.4, "DD-PBE0": 6.26}}, "definitions": "An energy of solution is that of moving one atom from its own crystal (bcc Cs, relaxed in each semilocal method on a dense mesh), or from the vacuum, to the lowest site found in a cell. Any electrons go to or from the middle of that method's gap. A real contact sets another Fermi level, and each eV higher adds the charge × 1 eV, so a negative energy needn't mean that the metal dissolves. A charge is the whole cell's, and needn't be the guest's oxidation state. Its images are corrected by Kumagai and Oba's scheme. Charges from 0 to +1 were tried. A learned potential relaxed over 100 starts in a cell, in its voids and its bonds, and at each charge r²SCAN relaxed the lowest few and some others. The guest replaces no atom, so a slow reaction with the film could end lower. A charge has values only if r²SCAN leaves no loose electron, hole or spin in the film in at least half of the cells, though the film's own bonds may take up or give a pair of electrons. A level under 0 or over the gap lies in a band. Two of the film's atoms count as bonded up to 0.33 Å over their covalent radii's sum, unless both are Si, Ge, B or P and they share two or more N, O or C neighbours. A bond is listed as broken or made only if their distance also changes by over 0.5 Å, and a metal's contacts with metals, Si or Ge aren't listed.", "stablest_charge_at_mid-gap": {"r²SCAN": "+1", "r²SCAN+rVV10": "+1", "PBEsol": "+1", "HSE06": "+1", "DD-PBE0": "+1"}, "its_mean_energy_of_solution_eV": {"from_its_crystal": {"r²SCAN": -0.29, "r²SCAN+rVV10": -0.76, "PBEsol": -0.58}, "from_the_free_atom": {"r²SCAN": -0.96, "r²SCAN+rVV10": -1.53, "PBEsol": -1.36, "HSE06": -0.98, "DD-PBE0": -1.06}}, "references'_moments_μB": {"the_free_atom": 1.0}, "methods_agree_on": {"the_sign_from_its_crystal": true, "the_sign_from_the_free_atom": true}, "by_charge": {"+1": {"mean_from_its_crystal_eV": {"r²SCAN": -0.29, "r²SCAN+rVV10": -0.76, "PBEsol": -0.58}, "mean_from_the_free_atom_eV": {"r²SCAN": -0.96, "r²SCAN+rVV10": -1.53, "PBEsol": -1.36, "HSE06": -0.98, "DD-PBE0": -1.06}, "r²SCAN_lowest_sites": {"cell 1": {"from_its_crystal_eV": 0.67, "charge_correction_in_that_eV": 0.21, "film's_bonds_changed": {"broken": {"Al–O": 6, "Zr–O": 10}, "made": {"Al–O": 8, "Zr–O": 12}}, "neighbours_Å": "O 2.70, O 2.74, O 2.75, O 2.76, O 2.79, O 2.99, O 3.12, O 3.16, O 3.22, O 3.33", "guest's_Bader_charge_e": 0.82, "cell's_moment_μB": 0, "atoms_within_3.6_Å_of_the_guest_xyz": "O 2.67 0.40 -0.12; O -1.27 -2.27 0.85; O 0.98 1.28 2.22; O -0.36 -2.00 -1.87; O -1.40 2.38 0.45; O -2.98 -0.11 0.24; Al 2.56 0.85 1.53; O 0.83 -0.28 -2.99; O -0.52 -1.02 2.95; O 0.53 2.33 -2.15; Zr -1.46 2.42 -1.62; Al 1.59 -1.75 -2.26; O -2.03 0.65 -2.56; Al -1.00 -0.74 -3.12; Zr -2.50 -1.07 2.09; O 2.34 -2.56 -0.81"}, "cell 2": {"from_its_crystal_eV": -1.25, "charge_correction_in_that_eV": 0.13, "film's_bonds_changed": {"broken": {"Al–O": 12, "Zr–O": 12}, "made": {"Al–O": 14, "Zr–O": 9}}, "neighbours_Å": "O 2.79, O 2.85, O 2.87, O 2.88, O 2.93, O 2.94, O 3.24, O 3.28, O 3.28, O 3.29", "guest's_Bader_charge_e": 0.83, "cell's_moment_μB": 0, "atoms_within_3.6_Å_of_the_guest_xyz": "O 1.28 0.47 -2.43; O 2.19 1.79 -0.30; O -2.13 -1.88 -0.38; O -0.43 2.35 -1.60; O -0.13 -2.43 1.64; O 1.92 0.32 2.20; O 0.09 3.07 1.04; Zr -2.13 -1.79 1.67; Al 0.97 3.05 -0.53; O -2.03 -0.07 -2.57; O 2.79 -1.50 0.85; O -2.55 0.15 2.07; Al -3.06 -0.75 -1.31; Zr 1.56 -1.68 2.61; Zr -0.50 1.06 -3.34"}}}}, "charges_with_no_value": {"0": "In r²SCAN an electron lies in the film, away from the guest, in most or all of the cells."}, "run_times": ["the guest's starting places, by geometry alone, 2 runs: 6 s each on 4 vCPUs (AMD EPYC 9755).", "relaxations with a learned potential, and not DFT, 8 runs (111 atoms): 4 to 29 s each on one shared H100.", "relaxations at each charge, in r²SCAN at the searches' cutoff, in our DFT code, 2 runs (111 atoms): 42 to 56 s each on one H100.", "single points in r²SCAN, then r²SCAN+rVV10, then PBEsol, with the search for lower states, in our DFT code, 6 runs (110 to 111 atoms): 90 to 288 s each on 8 vCPUs (AMD EPYC, AMD EPYC 9755).", "single points in HSE06, then DD-PBE0, with the search for lower states, in our DFT code, 2 runs (110 atoms): 14 to 20 s each on one H200.", "relaxations at each charge, in r²SCAN at the searches' cutoff, in our DFT code, 2 runs (111 atoms): 136 to 145 s each on 4 vCPUs (AMD EPYC 9755).", "single points in HSE06, then DD-PBE0, with the search for lower states, in our DFT code, 4 runs (111 atoms): 15 to 31 s each on one H100.", "relaxations of the film with the guest taken out, in r²SCAN at the searches' cutoff, in our DFT code, 2 runs (110 atoms): 105 to 165 s each on 4 vCPUs (AMD EPYC 9755).", "single points in r²SCAN, with the search for lower states, in our DFT code, 2 runs (110 atoms): 138 to 219 s each on 8 vCPUs (AMD EPYC 9755).", "the free atom in r²SCAN, in our DFT code (1 atoms): 30 s on 8 vCPUs (AMD EPYC).", "the free atom in r²SCAN+rVV10, in our DFT code (1 atoms): 37 s on 8 vCPUs (AMD EPYC).", "the free atom in PBEsol, in our DFT code (1 atoms): 22 s on 8 vCPUs (AMD EPYC).", "the free atom in HSE06, in our DFT code (1 atoms): 32 s on 8 vCPUs (AMD EPYC).", "the free atom in DD-PBE0, in our DFT code (1 atoms): 50 s on 8 vCPUs (AMD EPYC 9755).", "the guest's own crystal, relaxed in r²SCAN, in our DFT code (1 atoms): 26 s on 8 vCPUs (AMD EPYC).", "the guest's own crystal, relaxed in r²SCAN+rVV10, in our DFT code (1 atoms): 19 s on 8 vCPUs (AMD EPYC).", "the guest's own crystal, relaxed in PBEsol, in our DFT code (1 atoms): 12 s on 8 vCPUs (AMD EPYC)."]}